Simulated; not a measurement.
{"formula": "MnGaO3", "space_group": "Cmcm", "property": "electronic permittivity and Born charges", "method": {"name": "HSE06 perturbation theory, with the ions held, on the structure from r²SCAN+U (U = 1.7 eV on Mn), in its magnetic order", "program": "dft", "known_error": "In our tests of HSE06 on 15 magnetic insulators, beside four in which it gave no value or didn't finish, the electronic permittivity was typically 6% from the measured one, and no crystal's mean error was much over 10%, except in two compounds of Eu, whose values were 20 and 51% too high."}, "notes": ["The indices and the reflectance, at normal incidence, hold well below the gap and above the vibrations, and the polarisability is by Clausius and Mossotti's relation. A single permittivity is a mean over directions, and the single index and the reflectance follow from the mean electronic permittivity. The principal indices are listed lowest first, and the birefringence is their spread.", "Tensors have x along a and y in the plane of a and b, and a Born tensor is that of the atom at its site's listed position, with a row for each direction of the field. An element's sites are numbered in the structure's order.", "The structure's stability wasn't tested in HSE06.", "The remaining notes are on the crystal's structure and ground state.", "In our tests on oxides, the gap in r²SCAN with a U missed measured ones by 0.5 eV on average, and was about as often too wide as too narrow.", "r²SCAN+U can choose the wrong magnetic order, or give one to a crystal that really has none.", "With a U, an order of the d orbitals can distort a crystal far more than it really does."], "caution": "The crystal's structure or ground state is in some doubt; see the notes after the results.", "structure": {"cell": {"a": 3.017, "b": 5.866, "c": 11.868}, "sites": [["Mn", "4a", 0, 0, 0], ["Ga", "4c", 0, 0.3771, 0.25], ["O", "4c", 0, 0.0584, 0.25], ["O", "8f", 0, 0.3657, 0.0826]], "relaxed_in": "r²SCAN+U (U = 1.7 eV on Mn)", "starting_structure": "a calculated one from the Alexandria database"}, "values": {"electronic_permittivity": 4.43, "refractive_index": 2.11, "principal_refractive_indices": [1.998, 2.001, 2.301], "birefringence": 0.303, "reflectance_below_the_gap": 0.127, "electronic_polarisability_Å3_per_formula_unit": 6.69, "electronic_permittivity_tensor": [[5.3, 0, 0], [0, 3.99, 0], [0, 0, 4.01]], "born_charges_e": [{"site": "Mn", "mean": 3.21, "tensor": [[4.73, 0, 0], [0, 2.82, 0.23], [0, -0.22, 2.09]]}, {"site": "Ga", "mean": 3.22, "tensor": [[2.68, 0, 0], [0, 3.01, 0], [0, 0, 3.97]]}, {"site": "O1", "mean": -2.12, "tensor": [[-2.13, 0, 0], [0, -2.39, 0], [0, 0, -1.85]]}, {"site": "O2", "mean": -2.16, "tensor": [[-2.64, 0, 0], [0, -1.72, -0.08], [0, 0.13, -2.11]]}]}, "ground_state": {"method": "r²SCAN+U", "program": "dft", "energy_above_hull_meV_per_atom": 47, "magnetic_order": "antiferromagnetic"}, "notes_on_the_results": {"notes": ["The remaining notes are on the crystal's structure and ground state.", "The crystal's relaxation began in space group P6_3/mmc with 10 atoms in the primitive cell, and didn't keep that symmetry.", "Against the structure on which the magnetic orders were first compared, the lowest one's relaxation strains the crystal by up to 6.2% and shifts atoms by up to 0.32 Å."]}, "run_times": {"this_property": ["HSE06 single point (40 atoms, 18 k-points, spin-polarised): 3.8 min on 16 vCPUs (AMD EPYC).", "HSE06 DFPT permittivity and Born charges with their ground state (40 atoms, 18 k-points, further k-points of its own for the field's response, spin-polarised): 17 min on 32 vCPUs (Intel Xeon).", "Together these used 9.9 vCPU-hours."]}}